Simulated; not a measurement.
{"formula": "Y2Sc2CSb2", "space_group": "I4/mmm", "property": "relaxed structure and formation energy", "method": {"name": "r²SCAN", "program": "dft", "known_error": "On compounds other than oxides and halides in our tests, it missed measured formation enthalpies by 0.06 eV per atom and volumes by 1.6% on average. Its competing phases and elements may have used one too. Put on one zero, their energies agreed within 0.13 meV per atom in nine of ten, but about one magnetic run in fifty ended in another state."}, "notes": ["A learned potential took the relaxation's first steps, and DFT finished it. No distortion of lower symmetry was looked for, except any that an order of spins or orbitals brings, so the crystal may be unstable against one.", "The values with spin–orbit coupling rest on a further run, with no atom moved and the spins started along c. All the others leave it out.", "The hull is built from a list of measured and predicted phases of these elements, in the same method. Most of those were relaxed by a learned potential and then loosely by DFT, which in a few left the potential's cell as it was.", "In our tests the cohesive energies of 22 transition metals missed by 0.4 eV per atom on average, and a compound carries its elements' errors in proportion.", "The states at the Fermi level are averaged over about 0.1 eV.", "Our list of phases has no other structure of this formula, so none was compared."], "caution": "Some of these results are doubtful; see the notes after them.", "values": {"formation_energy_eV_per_atom": -1.102, "energy_above_hull_meV_per_atom": 0, "cohesive_energy_eV_per_atom": 5.25, "band_gap_eV": 0.0, "states_at_fermi_level_per_eV_per_atom": 0.56, "unenhanced_sommerfeld_coefficient_mJ_per_K2_per_mol_of_atoms": 1.32, "density_g_per_cm3": 5.49, "volume_Å3_per_atom": 22.61, "magnetic_order": "ferromagnetic", "kind_of_order_is_decided_in_this_method": true, "net_moment_μB_per_formula_unit": 1.23, "formation_energy_with_spin_orbit_eV_per_atom": -1.102, "band_gap_with_spin_orbit_eV": 0.0, "states_at_fermi_level_with_spin_orbit_per_eV_per_atom": 0.56, "dimensions_of_bonding": 3, "is_polar": false, "nearest_neighbours_Å": {"Sc–C": 2.24, "Y–C": 2.53, "Sc–Sb": 3.12}, "neighbours": {"Y": "1 C at 2.53 Å, 5 Sb (1 at 3.16 and 4 at 3.19 Å) and 4 Sc at 3.38 Å", "Sc": "2 C at 2.24 Å (180° apart), 4 Sb at 3.12 Å, 4 Sc at 3.17 Å and 4 Y at 3.38 Å", "C": "4 Sc at 2.24 Å and 2 Y at 2.53 Å [CSc₄Y₂ octahedron]", "Sb": "4 Sc at 3.12 Å and 5 Y (1 at 3.16 and 4 at 3.19 Å)"}, "lowest_mixture_of_other_formulas": [{"formula": "YSb", "space_group": "Fm-3m", "share_of_atoms": 0.571, "formation_energy_eV_per_atom": -1.399, "structure_is_from": "the Materials Project"}, {"formula": "Sc2C", "space_group": "R-3m", "share_of_atoms": 0.429, "formation_energy_eV_per_atom": -0.579, "structure_is_by_analogy": true}], "energy_above_that_mixture_meV_per_atom": -54}, "structure": {"cell": {"a": 4.486, "c": 15.729}, "sites": [["Y", "4e", 0, 0, 0.161], ["Sc", "4c", 0, 0.5, 0], ["C", "2a", 0, 0, 0], ["Sb", "4e", 0, 0, 0.3622]], "relaxed_in": "r²SCAN", "before_relaxation": {"source": "a calculated one from the Alexandria database", "space_group": "I4/mmm", "cell": {"a": 4.496, "c": 15.751}, "sites": [["Y", "4e", 0, 0, 0.161], ["Sc", "4c", 0, 0.5, 0], ["C", "2a", 0, 0, 0], ["Sb", "4e", 0, 0, 0.3623]]}}, "notes_on_the_results": {"notes": ["The formation energy is relative to hcp Y (ferromagnetic in r²SCAN, unlike the real metal; the moments lower that metal by about 40 meV per Y atom), hcp Sc (ferromagnetic in r²SCAN, unlike the real metal; the moments lower that metal by about 40 meV per Sc atom), graphite and rhombohedral Sb.", "The relaxed crystal is itself among the listed phases, one from Alexandria.", "DFT often gives a metal weak moments that the real one lacks, so this one's may not be real."]}, "run_times": {"relaxation_and_ground_state": ["The learned potential PET-MAD, first guess at the structure, which DFT may not use (7 atoms): 14 s on 4 vCPUs (AMD EPYC).", "r²SCAN single point, 7 runs: from 7 s (7 atoms, 288 k-points, light settings) to 31 s (14 atoms, 144 k-points, spin-polarised, light settings) on 4 vCPUs (AMD EPYC), summing to 2.2 min.", "r²SCAN single point, 4 runs (spin-polarised, light settings): from 20 s (14 atoms, 144 k-points) to 71 s (28 atoms, 72 k-points) on 16 vCPUs (AMD EPYC), summing to 2.6 min.", "r²SCAN relaxation, 2 runs (7 atoms, 5 steps): 11 s (243 k-points, spin-polarised) and 14 s (576 k-points) on 16 vCPUs (AMD EPYC).", "r²SCAN single point (14 atoms, 144 k-points, spin-polarised, light settings): 57 s on 4 vCPUs (AMD EPYC).", "r²SCAN single point with band energies (7 atoms, 576 k-points, bands at 172 k-points, spin-polarised): 13 s on 16 vCPUs (AMD EPYC).", "r²SCAN single point with density of states (7 atoms, 147 k-points, 1,176-point k-mesh for the density of states, spin-polarised): 9 s on 16 vCPUs (AMD EPYC).", "r²SCAN+SOC single point with density of states (7 atoms, 147 k-points, 1,176-point k-mesh for the density of states): 52 s on 16 vCPUs (AMD EPYC).", "Together these used 81 vCPU-minutes."]}}